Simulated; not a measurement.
{"formula": "Bi5Al3Br12", "space_group": "R-3c", "property": "lattice thermal conductivity", "of": {"temperature_K": 300}, "method": {"name": "the phonons' Boltzmann equation with three-phonon, four-phonon and isotope scattering, and wave-like tunnelling between branches, on forces from r²SCAN+rVV10", "program": "The DFT code, phono3py 4.13 and FourPhonon 1.3, with our own scripts for the force constants", "known_error": "In our tests near 300 K, some in PBEsol, crystals that were too anharmonic for this method or had imaginary modes came out at 0.3 to 4 times the measured value."}, "notes": ["The crystal is taken as perfectly ordered, and any mixing of its elements on one kind of site, as in a solid solution, would usually lower the conductivity, and greatly if their masses differ widely.", "An element's sites are numbered in the order in which the structure lists them.", "Wavevectors q are in the reciprocal axes of the conventional cell.", "The vibrations are calculated without spin–orbit coupling, which can shift them with such heavy atoms.", "The remaining notes are on the crystal's structure and ground state.", "Without spin–orbit coupling, the gap in r²SCAN+rVV10 of a compound of Pb, Bi or Po can be far wider than the real one, as it is in PbTe and Bi₂Te₃.", "With spin–orbit coupling a gap in r²SCAN+rVV10 is usually too narrow, so it needn't be nearer the real one than the gap without."], "caution": "Some of these results are doubtful; see the notes after them.", "structure": {"cell": {"a": 12.253, "c": 30.923}, "sites": [["Bi", "12c", 0, 0, 0.173], ["Bi", "18e", 0.1536, 0, 0.25], ["Al", "18e", 0.5204, 0, 0.25], ["Br", "36f", 0.0097, 0.4178, 0.189], ["Br", "36f", 0.0541, 0.2153, 0.4066]], "relaxed_in": "r²SCAN+rVV10", "starting_structure": "a calculated one from the Materials Project"}, "values": {"conductivity_W_per_m_K": null}, "ground_state": {"method": "r²SCAN+rVV10", "program": "dft", "energy_above_hull_meV_per_atom": 14, "magnetic_order": "none"}, "notes_on_the_results": {"notes": ["The conductivity isn't settled, since at 300 K the calculated widths of its phonons are on average 12.8% of their frequencies, and we trust this perturbation theory only up to 8%. Without four-phonon scattering, whose calculated rates are unsure once they are so high, the mean width would be 7.3%. The fitted force constants give no imaginary phonon.", "The solution itself came to 0.16 W/(m K), as a mean over directions. That and the figures below may be far off, and count as no values. In our tests, crystals that were too anharmonic mostly came out at 0.4 to 0.9 times their measured conductivities, but CuI at 4 times. The force constants were fitted to the forces in 36 randomly displaced supercells, with Born charges found by perturbation theory with r²SCAN.", "By direction, the solution came to 0.15 W/(m K) in the plane of a and b, and 0.16 along c.", "The heat capacity is 1.17 MJ/(m³ K). In displacements as large as classical thermal motion's, the cubic forces are 20% of the harmonic ones. The strongest bonds set that figure, which says little of a loosely held atom. Over all the modes, most of which carry little heat, the phonons' widths are on average 12.8% of their frequencies, and would be 7.3% without four-phonon scattering. Four-phonon collisions make 31% of the scattering of those that carry the heat.", "Half of the heat is carried by phonons below 35 cm⁻¹, and nine tenths below 102, in a spectrum that reaches 422 and whose widest gap runs from 210 to 364. Half is carried by free paths of over 0.48 nm, in modes that hold 5.3% of the heat capacity. Half is carried by phonons that are faster than 0.52 km/s, and half by those that live longer than 1.2 ps. These medians follow whichever modes still carry the heat, so more scattering can raise them.", "By frequency, in steps of 20 cm⁻¹ from zero, the shares of the heat are 37, 19, 16, 12, 5, 5 and 2%, with 4% above 140. By branch, counted from the lowest at each wavevector, the first 6 carry 8, 4, 3, 1, 3 and 4%, and the other 114 together 78%.", "These are the 8 modes with the largest shares of the heat on this mesh of 225 wavevectors, each with its number of equivalent wavevectors, its frequency, speed and lifetime, and their joint share: branch 7 at q = (1/5, 0, 0), ×6, 15 cm⁻¹, 1.9 km/s, 3.1 ps, 6.1%; branch 1 at q = (0, 1/5, 1/3), ×6, 8 cm⁻¹, 1.1 km/s, 8.2 ps, 3.9%; branch 7 at q = (0, 1/5, 1/3), ×6, 18 cm⁻¹, 1.8 km/s, 2.1 ps, 3.1%; branch 7 at q = (1/5, 0, 1/3), ×6, 16 cm⁻¹, 1.7 km/s, 2.4 ps, 2.9%; branch 1 at q = (1/5, 0, 0), ×6, 6 cm⁻¹, 0.84 km/s, 5.2 ps, 2.0%; branch 7 at q = (0, 0, 2/3), ×2, 17 cm⁻¹, 2.0 km/s, 4.7 ps, 1.8%; branch 3 at q = (1/5, 1/5, 0), ×6, 12 cm⁻¹, 0.82 km/s, 6.1 ps, 1.4%; branch 10 at q = (1/5, 1/5, 1/3), ×12, 24 cm⁻¹, 0.96 km/s, 2.1 ps, 1.3%. The modes nearest Γ also stand for the longer waves that the mesh misses, so their shares, and those of the lowest frequencies, depend on the mesh. The four-phonon rates are sampled at random, so the lifetime and share of a mode that is scattered mostly that way can be far off.", "It would be 17% higher without four-phonon scattering, the same with one isotope of each element, and the same by relaxation times, which treat every collision as resisting the flow. Tunnelling between modes gives 80% of it, or 0.13 W/(m K), which is left out of the shares of the heat above. In grains of 100 nm, whose walls scatter every phonon, it is 0.16 W/(m K), or 100% as much. That includes 0.13 W/(m K) of tunnelling, which was calculated again with the walls' scattering added to the modes' widths. Of the heat in those grains, tunnelling aside, half is carried below 35 cm⁻¹ and nine tenths below 102, and the lowest three branches carry 14%. With tunnelling, the conductivity within such a grain is 0.15 W/(m K) along a, 0.15 along b and 0.16 along c. Tunnelling isn't calculated again for the mean values without four-phonon scattering and with one isotope of each element, but is held at 0.13 W/(m K).", "By the fitted force constants, the lowest optical mode at Γ is 12 cm⁻¹, with 85% of its kinetic energy on Bi (60% on Bi1 and 25% on Bi2) and 15% on Br; and the lowest mode of the waves that double the cell, at q = (1/2, 0, 1/2), is 9 cm⁻¹, with 83% of its kinetic energy on Bi (56% on Bi1 and 28% on Bi2) and 16% on Br (12% on Br2). Under 40 cm⁻¹ the fit can be off by tens of cm⁻¹, and can hide a weak instability. A mode can be low because its atoms are heavy, so these shares needn't show which atom is held most loosely.", "At 300 K its phonons are strongly damped. Heat then also shifts their frequencies, which is left out, and can change the value by a third or more.", "Its harmonic spectrum, by frozen waves, leaves it unsettled whether any mode is imaginary.", "The remaining notes are on the crystal's structure and ground state.", "The ground state's band edges weren't searched for again with spin–orbit coupling, so its gap with that may be too wide."]}, "run_times": {"this_property": ["Drawing of randomly displaced supercells: 3 s on 4 vCPUs (AMD EPYC).", "r²SCAN+rVV10 single point, 40 runs: from 17 s (120 atoms, 2 k-points) to 6.5 min (200 atoms, 2×2×2 k-mesh) on 16 vCPUs, summing to 57 min.", "r²SCAN DFPT permittivity and Born charges with their ground state (40 atoms, 16 k-points, further k-points of its own for the field's response): 73 s on 16 vCPUs (Intel Xeon).", "phono3py and FourPhonon, phonon Boltzmann transport with three-phonon scattering and randomly sampled four-phonon processes, after a fit of force constants to given forces (40 atoms, 225 three-phonon q-points): 8.8 min on 16 vCPUs (AMD EPYC).", "Together these used 18 vCPU-hours."]}}